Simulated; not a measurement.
{"formula": "LaI3", "space_group": "Cmcm", "property": "dielectric response", "method": {"name": "r²SCAN perturbation theory for the field, and r²SCAN+rVV10 finite displacements for the vibrations, at 0 K", "program": "dft", "known_error": "In our tests against measurements, in r²SCAN, electronic permittivities of main-group and closed-shell compounds were typically 4% too high (65 crystals), and static ones under 20 were 4% off (85, mostly measured at room temperature)."}, "notes": ["The indices and the reflectance, at normal incidence, hold well below the gap and above the vibrations, and the polarisability is by Clausius and Mossotti's relation. A single permittivity is a mean over directions, and the single index and the reflectance follow from the mean electronic permittivity. The principal indices are listed lowest first, and the birefringence is their spread.", "Tensors have x along a and y in the plane of a and b, and a Born tensor is that of the atom at its site's listed position, with a row for each direction of the field. An element's sites are numbered in the structure's order.", "The listed frequencies are harmonic, at Γ and transverse, with each degenerate set given once. Stability away from Γ wasn't calculated.", "The values leave out spin–orbit coupling.", "The remaining notes are on the crystal's structure and ground state.", "The gap of a halide in r²SCAN+rVV10 is typically 25 to 35% too narrow, by our tests.", "With spin–orbit coupling a gap in r²SCAN+rVV10 is usually too narrow, so it needn't be nearer the real one than the gap without."], "values": {"static_permittivity": 9.16, "electronic_permittivity": 5.05, "ionic_permittivity": 4.1, "refractive_index": 2.25, "principal_refractive_indices": [2.09, 2.318, 2.327], "birefringence": 0.237, "reflectance_below_the_gap": 0.148, "electronic_polarisability_Å3_per_formula_unit": 21.4, "static_permittivity_tensor": [[11.1, 0, 0], [0, 5.41, 0], [0, 0, 10.9]], "electronic_permittivity_tensor": [[5.38, 0, 0], [0, 4.37, 0], [0, 0, 5.42]], "born_charges_e": [{"site": "La", "mean": 3.77, "tensor": [[4.72, 0, 0], [0, 2.58, 0], [0, 0, 4.02]]}, {"site": "I1", "mean": -1.26, "tensor": [[-1.9, 0, 0], [0, -1.29, 0], [0, 0, -0.59]]}, {"site": "I2", "mean": -1.26, "tensor": [[-1.41, 0, 0], [0, -0.64, -0.15], [0, -0.13, -1.71]]}], "infrared_active_frequencies_cm-1": [56, 72, 86, 88, 110, 114, 118, 144], "permittivity_that_each_adds": [0.14, 0.64, 0.01, 0.01, 1.92, 1.05, 0.0, 0.34], "other_optical_frequencies_cm-1": [45, 49, 54, 64, 73, 78, 81, 83, 99, 109, 114, 135, 136], "highest_polar_longitudinal_frequency_cm-1": 160}, "structure": {"cell": {"a": 4.43, "b": 14.004, "c": 10.072}, "sites": [["La", "4c", 0, 0.243, 0.25], ["I", "4c", 0, 0.5789, 0.25], ["I", "8f", 0, 0.144, 0.5645]], "relaxed_in": "r²SCAN+rVV10", "starting_structure": "a calculated one from the Materials Project"}, "ground_state": {"method": "r²SCAN+rVV10", "program": "dft", "energy_above_hull_meV_per_atom": 0, "magnetic_order": "none"}, "notes_on_the_results": {"notes": ["Light that passes straight through the layers has indices of 2.318 and 2.327, which differ by 0.009.", "For a field straight across the layers the static permittivity is 5.41. Of the 4.10 that the ions add to the mean permittivity, 1.92 comes from the vibration at 110 cm⁻¹ (kinetic energy 72% La and 28% I), 1.05 from that at 114 cm⁻¹ (55% I and 45% La) and 0.64 from that at 72 cm⁻¹ (73% I and 27% La). The lowest vibration that adds 0.1 or more is at 56 cm⁻¹ (99% I), and adds 0.14. The polar vibrations' mean frequency, weighted by what each adds and taken over inverse squares, is 98 cm⁻¹.", "The lowest optical vibration's kinetic energy is 58% I and 42% La, and the highest one's 67% La and 33% I.", "The structure's symmetry forbids piezoelectricity."]}, "run_times": {"this_property": ["r²SCAN+rVV10 finite-difference Γ-point phonons with their ground state (8 atoms, 48 k-points): 32 s on 16 vCPUs (AMD EPYC).", "r²SCAN DFPT permittivity and Born charges with their ground state (8 atoms, 48 k-points, further k-points of its own for the field's response): 17 s on 16 vCPUs (AMD EPYC).", "Together these used 13 vCPU-minutes."]}}